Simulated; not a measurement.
{"formula": "Nb4Ru5Ir", "space_group": "P-1", "property": "Bader charges", "method": {"name": "r²SCAN, with Bader's analysis of the density", "program": "our DFT code", "known_error": "In our tests on over 100 crystals, our DFT code's and VASP's mean charges of an element differed by 0.01 e in the median, and by about 0.3 e at most, in perchlorates, where our DFT code's match a calculation with all the electrons."}, "notes": ["Sites are numbered by element in the order of the structure's list, and are given only where an element's atoms differ by 0.05 e or more.", "A Bader charge is not an oxidation state: in a salt it's usually smaller, and in an alloy it also counts how the atoms share the space.", "Our own script averages the atoms' charges, and gives any maximum of the density on a bond between two like atoms of a non-metal or metalloid to those atoms.", "Electrons between the atoms, as in an electride, count as an atom's unless the density has a maximum there.", "The values leave out spin–orbit coupling."], "structure": {"cell": {"a": 4.735, "b": 5.443, "c": 6.574, "alpha": 75.23, "beta": 72.07, "gamma": 78.26}, "sites": [["Nb", "2i", 0.1993, 0.8336, 0.6256], ["Nb", "2i", 0.3496, 0.6271, 0.1974], ["Ru", "1a", 0, 0, 0], ["Ru", "2i", 0.2456, 0.3304, 0.594], ["Ru", "2i", 0.393, 0.1067, 0.1986], ["Ir", "1c", 0, 0.5, 0]], "relaxed_in": "r²SCAN", "starting_structure": "a calculated one from the Alexandria database"}, "values": {"mean_charges_e": {"Nb": 1.27, "Ru": -0.77, "Ir": -1.23}, "charges_of_unlike_sites_e": {"Ru1": -0.4, "Ru2": -0.88, "Ru3": -0.84}, "mean_basin_volumes_Å3": {"Nb": 12.7, "Ru": 16.9, "Ir": 18.9}}, "ground_state": {"method": "r²SCAN", "program": "our DFT code", "energy_above_hull_meV_per_atom": 55, "magnetic_order": "none"}, "run_times": {"this_property": ["Our DFT code, r²SCAN single point with Bader charges (10 atoms, 616 k-points): 28 s on 16 vCPUs (AMD EPYC)."]}}